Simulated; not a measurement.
{"material": "amorphous SiO₂/largely crystalline HfO₂ with an oxide layer of U", "family": "dipole layers between amorphous silica and largely crystalline hafnia", "design": {"dopant": "U", "codopant": null, "share": 50}, "added_cations_1e14_per_cm2": {"U": 7.26}, "method": "Learned potentials made this structure. NEP89 quenched the two films, and PET-MAD relaxed them, and then, with every mass set to 25 u, melted the middle of the stack at 5000 K, held it at 3200 K for 4.5 ps, cooled it to 1400 K in 9 ps and then to 100 K, and relaxed it. r²SCAN at 500 eV (PAW, Γ point, dipole correction) then relaxed it for up to 12 steps, towards 0.12 eV/Å. Atoms tagged 0 stayed where the potentials put them, and those tagged 2 moved as one body. The undoped stacks' and crystalline oxides' values were calculated beforehand in the DFT code, with the same PAW files. A threshold shift is the vacuum step of a blank, which is the same stack with a layer of HfO₂, less this stack's.", "check_against_measurements": "This method missed its check: for six elements, differences between mean shifts were 0.32 V off, where 0.25 was allowed and predicting no change gives 0.44. That supports a large change's direction, and not its size. The other quantities are unchecked. No measured shift was compared for U.", "limits": "There is no silicon channel, gate metal or fixed charge, and the layer was put at the interface by hand. The potentials have no explicit long-range electrostatics. PET-MAD's energies favour large dipoles more than r²SCAN's do, so it probably exaggerates differences between layers. The slab's free faces can set its gap. The melt's height is fixed by an assumed volume for each oxide, which the added thickness mostly repeats.", "note": "This is one small glass. Its step scatters from glass to glass by 0.6 to 1.2 V, depending on the layer, so only the mean of many is a prediction. A state's shares are as the DFT code divides it among the atoms, and another division would give other shares.", "zero_of_the_shifts": "The blank only adds HfO₂ to HfO₂, which should shift nothing, yet its vacuum step lies 0.26 ± 0.05 V from that of the stack with no layer, for an unknown cause. So the zero of these shifts is unsure by about that much, and those from the blank were mostly more negative than the measured ones.", "threshold_shift_of_all_cells_V": {"mean": -0.264, "standard_error": 0.067, "cells": 119, "mean_from_the_stack_with_no_layer": -0.005}, "r2SCAN": {"vacuum_step_hafnia_less_silica_eV": -1.286, "slab_gap_eV": 1.714, "highest_filled_state_shares": {"O": 0.74, "Si": 0.0, "Hf": 0.01, "U": 0.25}, "lowest_empty_state_shares": {"O": 0.11, "Si": 0.0, "Hf": 0.0, "U": 0.88}, "threshold_shift_V": -0.713, "largest_force_left_eV_per_angstrom": 0.095, "dopants": {"U": {"effective_coordination_number": 4.41, "oxygen_bond_angstrom": 2.007, "share_of_its_oxygens_on_Si": 0.03, "share_of_its_oxygens_on_Hf": 0.58}}, "Si_O_Si_bridges": 47, "oxygens_on_one_Si": 2, "O_O_bonds": 0}, "HSE06_on_that_structure": {"vacuum_step_hafnia_less_silica_eV": -1.312, "slab_gap_eV": 3.146}, "structure_from_the_learned_potentials": {"cell_angstrom": [10.5, 10.5, 31.0], "elements": "O O O O Si O O Si O O O Si O O Si O O Si O O O O O O O O O O Si O Si O Si O O Si O Si O O O O Si O Si O O Si O O Si Si Si O O Si O O O O O Si Si O Si Si O Si Si Si O O O O O O O O O O O Hf Hf O Hf Hf O O O O O O O O O O O O O Hf O Hf O Hf O O O Hf O O O O Hf O O O O O Hf O Hf O Hf Hf Hf Hf Hf Hf Hf Hf O O O Hf Hf O O Hf O O O Hf O Hf U O U O O O U O O O O O O U O O O O O O U O U O O O O O U U O O", "tags": "10111101010011110011001101001001100010001001010101010111000000010100100111211111222121211122212122222212121112221111221211211111212212222222111211111111111111111111111111111111", "positions_angstrom": [[1.179, 1.856, 10.216], [8.316, 8.392, 5.678], [4.041, 3.855, 11.741], [0.71, 0.143, 12.196], [1.128, 1.682, 11.853], [8.639, 4.536, 12.662], [6.318, 6.711, 5.499], [4.054, 2.244, 11.796], [1.421, 1.264, 5.753], [6.478, 0.429, 10.62], [6.534, 1.057, 6.178], [5.37, 5.598, 6.191], [4.514, 9.263, 10.508], [4.574, 5.226, 9.764], [8.922, 7.566, 11.067], [9.537, 2.081, 19.848], [9.181, 1.003, 5.819], [1.27, 0.757, 9.05], [7.142, 10.382, 13.222], [7.958, 2.099, 11.919], [0.269, 9.429, 5.954], [5.67, 9.144, 5.986], [8.055, 7.114, 12.346], [3.167, 7.388, 9.357], [2.613, 5.385, 7.794], [6.242, 5.276, 11.981], [7.86, 4.992, 8.355], [8.038, 2.604, 7.536], [4.758, 5.247, 11.379], [3.978, 0.631, 5.954], [2.709, 4.539, 6.41], [9.258, 6.282, 10.16], [3.566, 8.004, 10.802], [3.137, 3.019, 6.707], [5.168, 0.045, 8.251], [8.206, 8.943, 8.578], [1.198, 9.796, 9.779], [0.126, 0.5, 6.336], [1.202, 4.577, 5.817], [2.591, 0.856, 8.123], [2.612, 1.89, 12.462], [9.595, 8.329, 7.999], [6.825, 8.054, 6.26], [4.082, 6.742, 11.744], [2.78, 1.459, 6.622], [4.119, 1.429, 10.356], [8.992, 4.563, 6.016], [7.521, 5.677, 12.929], [10.44, 6.802, 6.025], [5.37, 1.754, 12.605], [10.389, 5.257, 6.498], [0.953, 9.317, 11.315], [3.793, 6.082, 8.634], [10.289, 8.26, 11.567], [9.298, 3.692, 10.221], [6.771, 1.011, 12.137], [3.939, 5.173, 5.522], [8.042, 10.459, 8.012], [7.034, 8.044, 7.889], [0.086, 0.824, 7.949], [4.993, 6.322, 7.591], [9.786, 8.22, 6.384], [7.77, 4.099, 7.006], [8.171, 8.708, 10.165], [9.235, 4.966, 9.225], [5.062, 0.174, 9.878], [6.305, 4.276, 6.347], [5.329, 0.082, 6.628], [9.076, 3.257, 11.791], [7.97, 1.132, 6.901], [10.423, 5.112, 8.133], [2.318, 8.5, 11.736], [1.13, 0.415, 15.741], [10.112, 3.705, 21.836], [5.762, 7.148, 25.447], [4.68, 6.917, 21.814], [4.514, 0.39, 21.709], [0.564, 3.351, 17.654], [4.672, 3.591, 21.816], [1.828, 7.161, 21.72], [8.524, 1.896, 23.684], [1.804, 8.893, 25.073], [4.391, 0.144, 23.974], [4.851, 2.01, 19.57], [9.638, 3.646, 23.974], [0.583, 5.519, 21.44], [5.803, 5.391, 23.491], [10.068, 7.534, 17.623], [2.361, 8.698, 17.111], [2.376, 4.983, 20.768], [8.204, 7.142, 25.499], [2.952, 0.144, 25.498], [3.275, 5.394, 23.686], [3.945, 5.268, 14.123], [0.511, 7.146, 25.445], [6.91, 1.545, 15.511], [5.762, 3.644, 25.449], [0.554, 8.892, 23.488], [2.952, 3.644, 25.501], [1.804, 5.394, 25.073], [8.203, 0.143, 25.497], [7.056, 8.893, 25.074], [7.121, 3.5, 20.992], [1.804, 1.892, 25.073], [2.313, 3.25, 15.451], [0.552, 5.394, 23.487], [9.813, 0.148, 21.803], [3.335, 6.904, 20.333], [7.684, 5.912, 20.548], [3.275, 1.895, 23.685], [8.526, 8.893, 23.684], [8.524, 5.395, 23.683], [0.87, 8.933, 21.399], [10.159, 8.897, 19.841], [5.24, 9.86, 15.556], [1.779, 0.215, 21.528], [8.203, 3.645, 25.501], [5.802, 1.886, 23.491], [8.471, 4.026, 19.591], [0.552, 1.885, 23.489], [8.962, 7.235, 19.552], [7.255, 0.559, 20.682], [7.055, 1.892, 25.075], [3.886, 4.675, 15.975], [5.872, 1.871, 21.393], [5.976, 5.336, 21.377], [3.26, 0.314, 20.1], [3.566, 3.664, 19.86], [4.389, 3.645, 23.977], [0.431, 1.814, 21.357], [2.952, 7.144, 25.499], [5.803, 8.892, 23.491], [2.648, 8.874, 20.136], [9.641, 0.145, 23.972], [7.055, 5.394, 25.075], [3.275, 8.894, 23.684], [0.512, 3.646, 25.443], [4.39, 7.146, 23.974], [5.762, 0.145, 25.447], [0.511, 0.144, 25.445], [7.692, 8.712, 19.301], [6.869, 5.956, 16.454], [2.263, 5.897, 15.982], [9.641, 7.145, 23.972], [0.658, 5.558, 17.382], [6.999, 0.16, 17.587], [5.95, 2.02, 17.299], [3.26, 3.75, 17.867], [9.045, 9.68, 15.414], [10.494, 2.695, 12.366], [8.585, 0.095, 19.358], [9.799, 7.14, 21.676], [1.913, 6.253, 18.617], [7.226, 5.816, 14.503], [4.268, 1.695, 16.449], [4.406, 10.137, 18.33], [6.811, 8.02, 16.511], [7.166, 9.956, 15.386], [3.607, 8.019, 14.633], [1.306, 5.761, 13.054], [7.495, 2.686, 18.319], [9.802, 0.035, 17.886], [4.805, 5.282, 19.775], [10.016, 5.217, 16.043], [0.5, 9.171, 16.478], [0.815, 8.04, 14.909], [4.575, 8.518, 17.224], [4.662, 7.65, 18.914], [5.835, 4.089, 16.511], [10.115, 5.332, 19.607], [8.023, 5.486, 18.064], [2.206, 2.287, 20.415], [1.994, 2.082, 16.905], [2.464, 6.808, 13.914], [4.857, 6.419, 16.606], [2.01, 0.824, 18.335]]}, "structure_after_r2SCAN": {"cell_angstrom": [10.5, 10.5, 31.0], "elements": "O O O O Si O O Si O O O Si O O Si O O Si O O O O O O O O O O Si O Si O Si O O Si O Si O O O O Si O Si O O Si O O Si Si Si O O Si O O O O O Si Si O Si Si O Si Si Si O O O O O O O O O O O Hf Hf O Hf Hf O O O O O O O O O O O O O Hf O Hf O Hf O O O Hf O O O O Hf O O O O O Hf O Hf O Hf Hf Hf Hf Hf Hf Hf Hf O O O Hf Hf O O Hf O O O Hf O Hf U O U O O O U O O O O O O U O O O O O O U O U O O O O O U U O O", "tags": "10111101010011110011001101001001100010001001010101010111000000010100100111211111222121211122212122222212121112221111221211211111212212222222111211111111111111111111111111111111", "positions_angstrom": [[1.173, 1.857, 10.214], [8.316, 8.392, 5.678], [3.99, 3.886, 11.703], [0.71, 0.146, 12.181], [1.129, 1.689, 11.848], [8.671, 4.591, 12.642], [6.318, 6.711, 5.499], [4.032, 2.281, 11.754], [1.421, 1.264, 5.753], [6.489, 0.55, 10.521], [6.534, 1.057, 6.178], [5.37, 5.598, 6.191], [4.55, 9.319, 10.514], [4.566, 5.248, 9.772], [8.931, 7.585, 11.04], [9.488, 2.163, 19.515], [9.181, 1.003, 5.819], [1.27, 0.757, 9.05], [7.122, 10.422, 13.052], [7.972, 2.169, 11.901], [0.269, 9.429, 5.954], [5.67, 9.144, 5.986], [8.034, 7.15, 12.299], [3.19, 7.423, 9.326], [2.613, 5.385, 7.794], [6.251, 5.256, 11.939], [7.86, 4.992, 8.355], [8.038, 2.604, 7.536], [4.748, 5.272, 11.387], [3.978, 0.631, 5.954], [2.709, 4.539, 6.41], [9.249, 6.296, 10.141], [3.603, 8.055, 10.753], [3.137, 3.019, 6.707], [5.168, 0.045, 8.251], [8.206, 8.943, 8.578], [1.203, 9.793, 9.762], [0.126, 0.5, 6.336], [1.202, 4.577, 5.817], [2.591, 0.856, 8.123], [2.616, 1.889, 12.448], [9.595, 8.329, 7.999], [6.825, 8.054, 6.26], [4.142, 6.816, 11.707], [2.78, 1.459, 6.622], [4.088, 1.462, 10.322], [8.992, 4.563, 6.016], [7.522, 5.708, 12.867], [10.44, 6.802, 6.025], [5.374, 1.826, 12.54], [10.389, 5.257, 6.498], [0.958, 9.328, 11.294], [3.793, 6.082, 8.634], [10.31, 8.258, 11.54], [9.334, 3.702, 10.22], [6.766, 1.111, 12.031], [3.939, 5.173, 5.522], [8.042, 10.459, 8.012], [7.034, 8.044, 7.889], [0.086, 0.824, 7.949], [4.993, 6.322, 7.591], [9.786, 8.22, 6.384], [7.77, 4.099, 7.006], [8.177, 8.74, 10.166], [9.235, 4.966, 9.225], [5.056, 0.229, 9.851], [6.305, 4.276, 6.347], [5.329, 0.082, 6.628], [9.11, 3.302, 11.788], [7.97, 1.132, 6.901], [10.423, 5.112, 8.133], [2.349, 8.538, 11.697], [1.027, 0.428, 15.43], [9.965, 3.89, 21.4], [5.644, 7.324, 25.074], [4.596, 7.091, 21.457], [4.405, 0.577, 21.32], [0.358, 3.423, 17.416], [4.561, 3.774, 21.442], [1.761, 7.348, 21.369], [8.407, 2.073, 23.312], [1.687, 9.07, 24.701], [4.273, 0.321, 23.602], [4.774, 2.229, 19.183], [9.52, 3.823, 23.601], [0.531, 5.716, 21.091], [5.685, 5.567, 23.118], [9.98, 7.665, 17.264], [2.384, 8.779, 16.892], [2.309, 5.159, 20.454], [8.086, 7.319, 25.127], [2.834, 0.32, 25.125], [3.158, 5.571, 23.313], [3.994, 5.316, 13.938], [0.393, 7.322, 25.073], [6.999, 1.746, 15.327], [5.644, 3.82, 25.076], [0.436, 9.069, 23.116], [2.834, 3.82, 25.129], [1.686, 5.57, 24.701], [8.085, 0.32, 25.125], [6.939, 9.069, 24.702], [7.054, 3.664, 20.763], [1.687, 2.068, 24.701], [1.962, 3.36, 15.169], [0.435, 5.571, 23.115], [9.719, 0.297, 21.394], [3.274, 7.114, 19.969], [7.637, 6.055, 20.328], [3.157, 2.072, 23.312], [8.409, 9.07, 23.312], [8.406, 5.571, 23.311], [0.788, 9.099, 21.03], [10.098, 9.07, 19.417], [5.261, 10.248, 15.356], [1.688, 0.387, 21.169], [8.085, 3.822, 25.128], [5.685, 2.062, 23.119], [8.462, 4.123, 19.421], [0.434, 2.062, 23.117], [8.829, 7.336, 19.245], [7.171, 0.764, 20.403], [6.937, 2.069, 24.703], [3.889, 4.631, 15.761], [5.768, 2.05, 21.034], [5.872, 5.504, 21.033], [3.18, 0.486, 19.713], [3.465, 3.868, 19.509], [4.272, 3.822, 23.605], [0.388, 1.977, 21.012], [2.834, 7.32, 25.126], [5.685, 9.068, 23.118], [2.554, 9.064, 19.788], [9.523, 0.321, 23.6], [6.937, 5.57, 24.703], [3.157, 9.07, 23.312], [0.394, 3.822, 25.071], [4.272, 7.322, 23.602], [5.645, 0.322, 25.074], [0.393, 0.321, 25.073], [7.608, 8.899, 19.104], [6.754, 6.119, 16.319], [2.278, 5.95, 15.71], [9.523, 7.321, 23.6], [0.692, 5.649, 17.122], [7.002, 0.355, 17.397], [5.937, 2.141, 17.024], [2.884, 4.056, 17.586], [8.951, 9.615, 15.044], [10.507, 2.708, 12.38], [8.546, 0.207, 19.132], [9.733, 7.345, 21.292], [1.864, 6.518, 18.345], [7.198, 5.892, 14.421], [4.142, 2.333, 16.12], [4.29, 10.402, 17.917], [6.599, 8.208, 16.274], [7.136, 10.097, 15.164], [3.711, 8.135, 14.549], [1.405, 5.894, 12.852], [7.409, 2.911, 18.142], [9.682, 0.188, 17.465], [4.729, 5.471, 19.399], [10.064, 5.323, 15.786], [0.345, 9.297, 16.282], [0.816, 8.151, 14.787], [4.381, 8.652, 16.861], [4.651, 7.936, 18.626], [5.867, 4.2, 16.393], [10.074, 5.512, 19.27], [7.958, 5.775, 17.882], [2.13, 2.452, 20.042], [1.768, 2.206, 16.596], [2.533, 6.92, 13.764], [4.753, 6.424, 16.463], [1.806, 0.927, 17.989]]}, "run_times": ["melt and quench of 2 cells with the learned potential PET-MAD, 64 runs (176 atoms): 2,322 to 5,152 s each on 4 vCPUs (AMD EPYC, Intel Xeon).", "r²SCAN relaxation, 127 runs (176 atoms): 468 to 9,899 s each on 16 vCPUs (AMD EPYC, Intel Xeon).", "HSE06 single point, 4 runs (176 atoms): 691 to 1,403 s each on 16 vCPUs (AMD EPYC, Intel Xeon)."]}